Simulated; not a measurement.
{"material": "amorphous Si₉₁Sr₉ oxynitride with 67% N", "nominal_atomic_percent": {"N": 39.44, "O": 19.42, "Si": 37.44, "Sr": 3.7}, "how_its_cells_were_made": "The learned potential PET-MAD-S 1.6 cooled 6 melts of about 101 atoms (starting temperature 3900 to 4300 K) at 86 to 95 K/ps, with its pressure corrected to DFT's, to 45% of their starting temperature, and then to 300 K in a few ps. VASP, in r²SCAN+rVV10 without spin, then relaxed each glass's atoms and volume at 0 K. Springs kept the hot anions from pairing. So fast a quench leaves more disorder than a real glass has, and the composition may really crystallise or unmix.", "cells": 6, "density": {"method": "The volume that VASP's r²SCAN+rVV10 gave after the learned potential's quench.", "known_error": "It was 4% from the measured density (root mean square) in 45 oxide glasses and dense films.", "g_per_cm3": 3.06}, "thermal_conductivity": {"method": "Calculated by the harmonic theory of Allen and Feldman, in r²SCAN+rVV10 without spin, by our plane-wave PAW DFT code. That relaxed each cell's atoms again at its volume, to 0.003 eV/Å, and found its force constants by perturbation theory, at 500 eV and Γ. They were interpolated to 4×4×4 wavevectors, with the long-ranged forces of the Born charges. A mode's diffusivity sums its couplings to the others by the heat flux, and we gave that sum's delta function a Gaussian's standard deviation of 1.6 to 1.7 meV, which is four spacings of the lower half of the modes. The modes have Bose–Einstein statistics, and the structure is frozen at every temperature. Anharmonicity, the long free paths of sound waves, any electrons' heat and a film's interfaces are left out.", "known_error": "It usually reads low, and it failed its check on films. For about 55 bulk oxide glasses at room temperature, it gave a median 0.8 of the measured value, and 0.65 to 1.1 for eight in ten. About a quarter of those were measured as diffusivities, which we multiplied by our own heat capacities. For 19 oxide and nitride films the median was 0.8 too, but that range was 0.5 to 1.6, and it predicted the changes between one laboratory's films no better than assuming none. In–Zn and In–Ga–Zn oxides read 0.45 to 0.75, and no oxide of Hf or Zr could be checked. Other temperatures are nearly unchecked, and the cold values can be much lower still, as Si₃N₄'s was at 100 K.", "numerical_tests": "In tests on three to fourteen oxide cells each, other k-points, a higher cutoff or HSE06 moved the value at 300 K by under 2%. Twice the atoms moved Al₂O₃'s by 2%, and SiO₂'s by −1 ± 8%. VASP's force constants, with our own sum, agreed within 3% in two cells.", "at_300_k_w_per_m_k": 1.07, "its_standard_error_over_the_cells": 0.05, "by_cell_at_300_k_w_per_m_k": {"1": 0.939, "2": 1.1, "3": 1.22, "4": 1.08, "5": 0.945, "6": 1.16}, "thermal_diffusivity_at_300_k_mm2_per_s": 0.541, "by_temperature_w_per_m_k": {"100 K": 0.406, "150 K": 0.645, "200 K": 0.829, "250 K": 0.968, "300 K": 1.07, "400 K": 1.22, "500 K": 1.3, "600 K": 1.36}}, "minimum_thermal_conductivity": {"method": "Cahill and Pohl's formula, for comparison, with the speeds of sound from Voigt's averages of VASP's r²SCAN+rVV10 elastic constants. For those a learned potential proposed how the ions follow a strain.", "known_error": "For about 75 oxides and nitrides, the value at 300 K was a median 1.0 times the measured one, and 0.7 to 1.6 for eight in ten. Such cells' Young's moduli average about a fifth under the measured ones, so the speeds are probably a tenth low.", "longitudinal_and_transverse_speeds_km_per_s": [8.01, 4.59], "at_300_k_w_per_m_k": 1.4, "at_high_temperature_w_per_m_k": 1.8}, "thermodynamics": {"method": "Our harmonic sums over the same r²SCAN+rVV10 modes of our DFT code, at constant volume.", "known_error": "They weren't checked against measurements. They leave out anharmonicity, expansion, the glass transition and the configurational entropy.", "heat_capacity_j_per_g_k": {"100 K": 0.19, "150 K": 0.326, "200 K": 0.45, "250 K": 0.557, "300 K": 0.647, "400 K": 0.783, "500 K": 0.874, "600 K": 0.934}, "vibrational_entropy_at_300_k_j_per_k_and_mole_of_atoms": 12.1, "zero_point_energy_mev_per_atom": 105.0}, "vibrations": {"method": "Our sums over the same harmonic r²SCAN+rVV10 modes and Allen–Feldman diffusivities of our DFT code, with the cells pooled. A participation ratio is 1 where all atoms share a mode's energy equally.", "known_error": "They weren't checked against measurements. In four cells of various glasses, VASP's wavenumbers agreed within about 5 cm⁻¹ (root mean square). So small a cell describes the lowest band poorly, and overstates a localised mode's participation ratio.", "columns": ["per cent of the modes", "their mean diffusivity in mm²/s", "per cent of the conductivity at 300 K", "their mean participation ratio at Γ", "per cent of the infrared intensity at Γ, by the Born charges of every cell"], "by_wavenumber_per_cm": {"0 to 100": [3.3, 0.843, 8.8, 0.06, 0.4], "100 to 200": [9.2, 0.706, 19.9, 0.35, 0.8], "200 to 300": [11.6, 0.683, 22.4, 0.49, 1.4], "300 to 400": [13.2, 0.608, 20.4, 0.48, 3.6], "400 to 500": [11.9, 0.487, 12.9, 0.46, 6.5], "500 to 600": [7.7, 0.386, 5.5, 0.41, 5.6], "600 to 700": [7.8, 0.328, 3.9, 0.34, 7.2], "700 to 800": [7.9, 0.233, 2.2, 0.31, 13.5], "800 to 900": [8.5, 0.216, 1.7, 0.25, 21.5], "900 to 1000": [7.4, 0.232, 1.2, 0.21, 19.1], "1000 to 1100": [6.2, 0.245, 0.8, 0.17, 11.7], "1100 to 1200": [3.9, 0.207, 0.3, 0.1, 5.8], "1200 to 1300": [1.3, 0.096, 0.0, 0.03, 2.4], "1300 to 1400": [0.1, 0.076, 0.0, 0.03, 0.4], "1400 to 1500": [0.1, 0.026, 0.0, 0.02, 0.2]}}, "dielectric_response": {"method": "Perturbation theory in r²SCAN+rVV10 by our DFT code, on a shifted 2×2×2 mesh, with the ions' part from the harmonic modes at Γ. One soft mode can dominate that part in a cell, so these are medians over every cell.", "known_error": "These weren't themselves checked against measurements. In 356 oxide cells both constants were a median 2% above those of a method in VASP, whose static constant erred by about 25% against measured oxides. That one was 1.6 to 1.8 times too high for five of nine films with much La or Zr, and only 0.4 to 0.6 of the four highest measured constants, those of Nb₂O₅, SrTa₂O₆, LaLuO₃ and a bismuth borate.", "electronic_dielectric_constant": 3.54, "static_dielectric_constant": 8.36, "mean_born_charges_e": {"N": -2.31, "O": -1.96, "Si": 3.21, "Sr": 2.55}}, "run_times": ["r²SCAN+rVV10 relaxation, perturbation theory with a field and Allen–Feldman sums in our DFT code, 6 runs (100 to 102 atoms): 238 to 521 s each on 16 vCPUs (AMD EPYC, Intel Xeon)."]}